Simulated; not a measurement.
{"formula": "La2MgIr4Ga3", "space_group": "P-4m2", "property": "relaxed structure and formation energy", "method": {"name": "r²SCAN", "program": "our DFT code", "known_error": "On alloys and other crystals with few anions or none in our tests, it missed measured formation enthalpies by 0.05 eV per atom and volumes by 1.5% on average. Its competing phases and elements may have used any of our builds. Put on one zero, their energies agreed within 0.13 meV per atom in nine of ten, but about one magnetic run in fifty ended in another state."}, "notes": ["A learned potential took the relaxation's first steps, and DFT finished it. No distortion of lower symmetry was looked for, except any that an order of spins or orbitals brings, so the crystal may be unstable against one.", "The values with spin–orbit coupling rest on a further run, with no atom moved. All the others leave it out. In our tests on six compounds, our DFT code and VASP differed by 0.01 eV per atom on average in the coupling's effect on the formation energy.", "The hull is built from a list of measured and predicted phases of these elements, in the same method. Most of those were relaxed by a learned potential and then loosely by DFT, which in a few left the potential's cell as it was.", "In our tests the cohesive energies of 22 transition metals missed by 0.4 eV per atom on average, and a compound carries its elements' errors in proportion.", "The states at the Fermi level are averaged over about 0.1 eV.", "A label such as Ir1 counts that element's sites, in the structure's order.", "The formation energy is relative to double hcp La, hcp Mg, fcc Ir and α-Ga.", "Our list of phases has no other structure of this formula, so none was compared."], "structure": {"cell": {"a": 4.265, "c": 10.544}, "sites": [["La", "2g", 0, 0.5, 0.2627], ["Mg", "1a", 0, 0, 0], ["Ir", "1c", 0.5, 0.5, 0.5], ["Ir", "1d", 0, 0, 0.5], ["Ir", "2g", 0, 0.5, 0.8587], ["Ga", "1b", 0.5, 0.5, 0], ["Ga", "2g", 0, 0.5, 0.6207]], "relaxed_in": "r²SCAN", "before_relaxation": {"source": "a calculated one from the Alexandria database", "space_group": "P-4m2", "cell": {"a": 4.266, "c": 10.743}, "sites": [["La", "2g", 0, 0.5, 0.2612], ["Mg", "1a", 0, 0, 0], ["Ir", "1c", 0.5, 0.5, 0.5], ["Ir", "1d", 0, 0, 0.5], ["Ir", "2g", 0, 0.5, 0.8563], ["Ga", "1b", 0.5, 0.5, 0], ["Ga", "2g", 0, 0.5, 0.6221]]}}, "values": {"formation_energy_eV_per_atom": -0.767, "energy_above_hull_meV_per_atom": 0, "cohesive_energy_eV_per_atom": 5.43, "band_gap_eV": 0.0, "states_at_fermi_level_per_eV_per_atom": 0.41, "unenhanced_sommerfeld_coefficient_mJ_per_K2_per_mol_of_atoms": 0.98, "density_g_per_cm3": 11.08, "volume_Å3_per_atom": 19.18, "magnetic_order": "none", "formation_energy_with_spin_orbit_eV_per_atom": -0.747, "band_gap_with_spin_orbit_eV": 0.0, "states_at_fermi_level_with_spin_orbit_per_eV_per_atom": 0.45, "dimensions_of_bonding": 3, "is_polar": false, "nearest_neighbours_Å": {"Ir–Ga": 2.48, "Mg–Ir": 2.6, "La–Ga": 3.26}, "neighbours": {"La": "6 Ga (4 at 3.26 and 2 at 3.50 Å), 8 Ir (4 at 3.28 and 4 at 3.29 Å) and 2 Mg at 3.50 Å", "Mg": "4 Ir at 2.60 Å, 4 Ga at 3.02 Å and 4 La at 3.50 Å [distorted cuboctahedron]", "Ir1 and Ir2": "4 Ga at 2.48 Å, 4 Ir at 3.02 Å and 4 La at 3.29 Å [distorted cuboctahedron]", "Ir3": "3 Ga (1 at 2.51 and 2 at 2.60 Å), 2 Mg at 2.60 Å and 4 La at 3.28 Å", "Ga1": "4 Ir at 2.60 Å, 4 Mg at 3.02 Å and 4 La at 3.50 Å [distorted cuboctahedron]", "Ga2": "5 Ir (4 at 2.48 and 1 at 2.51 Å) and 4 La at 3.26 Å"}, "shortest_distances_of_other_pairs_Å": {"Ga–Ga": 3.95}, "lowest_mixture_of_other_formulas": [{"formula": "LaIr2Ga2", "space_group": "P4/nmm", "share_of_atoms": 0.75, "formation_energy_eV_per_atom": -0.823, "structure_is_from": "OQMD"}, {"formula": "Mg3Ir", "space_group": "P6_3cm", "share_of_atoms": 0.1, "formation_energy_eV_per_atom": -0.35, "structure_is_from": "the Materials Project"}, {"formula": "LaIr2", "space_group": "Fd-3m", "share_of_atoms": 0.075, "formation_energy_eV_per_atom": -0.781, "structure_is_from": "the Materials Project"}, {"formula": "LaMgIr", "space_group": "Pnma", "share_of_atoms": 0.075, "formation_energy_eV_per_atom": -0.655, "structure_is_from": "Alexandria"}], "energy_above_that_mixture_meV_per_atom": -7}, "notes_on_the_results": {"notes": ["No lower state came from starting with parallel or opposed spins."]}, "run_times": {"relaxation_and_ground_state": ["The learned potential PET-MAD, first guess at the structure, which DFT may not use (10 atoms): 22 s on 4 vCPUs (AMD EPYC).", "Our DFT code, r²SCAN single point, 8 runs (10 atoms): from 13 s (192 k-points, light settings) to 37 s (192 k-points, spin-polarised, light settings) on 4 vCPUs (AMD EPYC), summing to 3.0 min.", "Our DFT code, r²SCAN single point, 4 runs (20 atoms, spin-polarised, light settings): from 18 s (98 k-points) to 30 s (96 k-points) on 16 vCPUs (AMD EPYC), summing to 90 s.", "Our DFT code, r²SCAN relaxation (10 atoms, 196 k-points, 5 steps): 28 s on 4 vCPUs (AMD EPYC).", "Our DFT code, r²SCAN single point with band energies (10 atoms, 256 k-points, bands at 115 k-points): 17 s on 16 vCPUs (AMD EPYC).", "Our DFT code, r²SCAN single point with density of states (10 atoms, 147 k-points, 1,176-point k-mesh for the density of states): 14 s on 16 vCPUs (AMD EPYC).", "Our DFT code, r²SCAN+SOC single point with density of states (10 atoms, 147 k-points, 1,176-point k-mesh for the density of states): 39 s on 16 vCPUs (AMD EPYC).", "Together these used 58 vCPU-minutes."]}}